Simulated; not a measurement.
{"formula": "KCr5S8", "space_group": "C2/m", "property": "phonon spectrum", "method": {"name": "harmonic phonons by finite displacements in r²SCAN", "program": "The DFT code for the forces and phonopy 4.13 for the interpolation, with our own scripts for the force constants and sums", "known_error": "In our tests of r²SCAN on magnetic insulators, mostly with a U, the highest optical frequency at Γ, without any longitudinal shift, was typically 1% from the measured one and at worst 35% (17 crystals), and the entropy, which lacks the spins' part, up to 22% too low (4)."}, "notes": ["The force constants are from frozen waves at 6 distinct wavevectors, on a superlattice that is at least 6 Å across.", "The LO–TO splitting is from Born charges and ε∞ found by perturbation theory with PBEsol+U, on the crystal as relaxed in PBEsol+U, with a U of 2.8 eV on Cr, so the longitudinal modes and the highest frequency are less sure than the rest.", "The optical frequencies at Γ are without the shift of the longitudinal modes.", "On a superlattice under 10 Å across the displacements may be off by 5% or more, since it has few of the long waves on which they rest.", "The sums over the modes are given whether or not the crystal survives to each temperature, and leave out anharmonicity, thermal expansion and the spins' part.", "An instability between the calculated wavevectors could be missed, as could a weak one to a uniform strain.", "The Debye temperature is that of a Debye spectrum with the same mean frequency, and can lie far from the usual one, which rests on the sound waves.", "The dispersion's lines are in the reciprocal axes of the conventional cell, and run from Γ up to the wave that doubles the primitive cell. A point with * is interpolated, which is least sure for the lowest branches, and can make a real mode imaginary. At ζ = 0 the longitudinal modes have their shift for that direction. On a superlattice under 10 Å across, a low mode with * can be off by half or more, as one was in our test of HfVGe.", "Wavevectors q are in the reciprocal axes of the conventional cell.", "The remaining notes are on the crystal's structure and ground state.", "r²SCAN can choose the wrong magnetic order, or give one to a crystal that really has none."], "caution": "The crystal's structure or ground state is in some doubt; see the notes after the results.", "structure": {"cell": {"a": 17.772, "b": 3.489, "c": 8.675, "beta": 105.01}, "sites": [["K", "2a", 0, 0, 0], ["Cr", "2d", 0, 0.5, 0.5], ["Cr", "4i", 0.1571, 0, 0.4785], ["Cr", "4i", 0.2051, 0, 0.8327], ["S", "4i", 0.0746, 0, 0.6541], ["S", "4i", 0.2616, 0, 0.345], ["S", "4i", 0.3293, 0, 0.0141], ["S", "4i", 0.4145, 0, 0.675]], "relaxed_in": "r²SCAN", "starting_structure": "a measured one from the Crystallography Open Database"}, "values": {"has_imaginary_modes": false, "highest_frequency_cm-1": 390, "optical_frequencies_at_gamma_cm-1": [63, 72, 95, 104, 105, 121, 122, 131, 149, 151, 157, 174, 179, 190, 227, 250, 254, 257, 265, 279, 282, 298, 298, 301, 304, 305, 306, 307, 311, 324, 329, 333, 333, 350, 353, 354, 361, 380, 381], "highest_longitudinal_frequency_at_gamma_cm-1": 387, "frequencies_at_zone_boundary_cm-1": {"q = (1/2, 1/2, 1/2)": [29, 80, 129, 139, 145, 145, 156, 159, 163, 170, 174, 176, 179, 198, 199, 222, 224, 236, 238, 250, 262, 274, 278, 292, 293, 299, 303, 306, 307, 310, 312, 321, 322, 323, 325, 332, 334, 338, 343, 344, 348, 361], "q = (1/2, 1/2, 0)": [30, 80, 131, 138, 145, 146, 155, 157, 162, 170, 171, 176, 181, 201, 202, 222, 225, 234, 236, 250, 259, 275, 282, 291, 297, 298, 301, 303, 306, 311, 315, 318, 319, 324, 327, 328, 332, 337, 341, 348, 353, 361], "q = (1, 0, 1/2)": [41, 57, 65, 67, 77, 95, 97, 98, 104, 107, 119, 139, 156, 162, 177, 181, 196, 225, 250, 255, 258, 263, 275, 282, 295, 297, 298, 303, 308, 310, 311, 319, 330, 333, 338, 348, 349, 354, 357, 358, 376, 379], "q = (0, 0, 1/2)": [44, 54, 58, 68, 80, 84, 90, 102, 116, 129, 129, 138, 145, 160, 165, 182, 194, 229, 247, 251, 258, 277, 278, 280, 297, 301, 301, 304, 306, 309, 309, 311, 322, 336, 341, 343, 349, 350, 356, 361, 379, 390], "q = (1, 0, 0)": [47, 61, 64, 66, 78, 83, 94, 106, 116, 120, 133, 139, 144, 156, 161, 179, 183, 239, 250, 250, 257, 269, 274, 280, 297, 299, 301, 304, 308, 309, 310, 324, 327, 334, 335, 337, 348, 353, 358, 358, 385, 389]}, "dispersion_cm-1": {"(ζ, 0, 0)": {"ζ = 0": [0, 0, 0, 69, 72, 97, 104, 105, 121, 122, 131, 149, 151, 157, 174, 179, 190, 227, 250, 256, 257, 265, 279, 282, 298, 298, 301, 304, 305, 306, 310, 311, 325, 329, 333, 335, 350, 354, 360, 370, 380, 384], "ζ = 1/2*": [30, 34, 53, 71, 72, 90, 96, 102, 119, 128, 136, 142, 147, 157, 164, 182, 184, 233, 250, 253, 257, 268, 277, 281, 296, 300, 301, 304, 305, 307, 310, 320, 325, 330, 334, 336, 349, 353, 358, 367, 382, 387], "ζ = 1": [47, 61, 64, 66, 78, 83, 94, 106, 116, 120, 133, 139, 144, 156, 161, 179, 183, 239, 250, 250, 257, 269, 274, 280, 297, 299, 301, 304, 308, 309, 310, 324, 327, 334, 335, 337, 348, 353, 358, 358, 385, 389]}, "(0, ζ, 0)": {"ζ = 0": [0, 0, 0, 63, 75, 95, 104, 106, 121, 122, 131, 149, 151, 157, 174, 179, 190, 227, 254, 257, 258, 265, 279, 282, 298, 298, 301, 305, 305, 306, 307, 324, 324, 329, 333, 333, 353, 354, 361, 364, 380, 381], "ζ = 1/2*": [30, 80, 131, 138, 145, 148, 155, 156, 162, 166, 175, 175, 181, 201, 202, 223, 225, 235, 235, 250, 259, 275, 284, 290, 298, 298, 302, 302, 305, 309, 316, 319, 321, 322, 325, 328, 336, 337, 340, 348, 352, 361], "ζ = 1": [47, 61, 64, 66, 78, 83, 94, 106, 116, 120, 133, 139, 144, 156, 161, 179, 183, 239, 250, 250, 257, 269, 274, 280, 297, 299, 301, 304, 308, 309, 310, 324, 327, 334, 335, 337, 348, 353, 358, 358, 385, 389]}, "(0, 0, ζ)": {"ζ = 0": [0, 0, 0, 64, 72, 99, 105, 105, 121, 122, 131, 149, 154, 157, 174, 181, 191, 227, 250, 257, 260, 265, 279, 282, 298, 298, 301, 304, 305, 306, 307, 311, 328, 329, 333, 343, 350, 354, 355, 361, 380, 386], "ζ = 1/4*": [29, 32, 54, 63, 71, 91, 94, 101, 126, 128, 130, 142, 147, 159, 173, 180, 190, 229, 251, 251, 257, 273, 280, 281, 299, 299, 300, 304, 305, 307, 308, 311, 325, 332, 337, 344, 350, 353, 355, 360, 379, 389], "ζ = 1/2": [44, 54, 58, 68, 80, 84, 90, 102, 116, 129, 129, 138, 145, 160, 165, 182, 194, 229, 247, 251, 258, 277, 278, 280, 297, 301, 301, 304, 306, 309, 309, 311, 322, 336, 341, 343, 349, 350, 356, 361, 379, 390]}}, "density_of_states": {"bin_width_cm-1": 20, "percent_of_modes": [0, 1, 2, 2, 4, 4, 6, 7, 7, 5, 2, 5, 4, 6, 7, 13, 13, 7, 4, 1]}, "mean_frequency_cm-1": 240, "mean_frequency_by_element_cm-1": {"K": 82, "Cr": 227, "S": 267}, "debye_temperature_of_the_mean_frequency_K": 460, "widest_gap_cm-1": 0, "zero_point_energy_meV_per_atom": 44.6, "vibrational_free_energy_meV_per_atom": {"50 K": 44, "100 K": 42, "200 K": 30, "298 K": 8, "600 K": -100, "1000 K": -302}, "vibrational_entropy_J_per_K_mol_atoms": {"50 K": 1.8, "100 K": 6.6, "200 K": 17.2, "298 K": 25.5, "600 K": 41.8, "1000 K": 54.3}, "isochoric_heat_capacity_J_per_K_mol_atoms": {"50 K": 3.8, "100 K": 10.9, "200 K": 19.2, "298 K": 22.1, "600 K": 24.2, "1000 K": 24.7}, "isochoric_specific_heat_at_298_K_J_per_g_K": 0.556, "mean_on_site_force_constant_N_per_m": {"K": 18, "Cr": 182, "S": 146}, "rms_displacement_along_one_axis_at_298_K_Å": {"K": 0.222, "Cr": 0.077, "S": 0.08}, "rms_displacement_along_one_axis_at_0_K_Å": {"K": 0.08, "Cr": 0.042, "S": 0.048}, "rms_displacement_by_axis_at_298_K_Å": {"K": {"a": 0.314, "b": 0.139, "c": 0.21}, "Cr": {"a": 0.08, "b": 0.072, "c": 0.079}, "S": {"a": 0.081, "b": 0.076, "c": 0.083}}}, "ground_state": {"method": "r²SCAN", "program": "dft", "energy_above_hull_meV_per_atom": 0, "magnetic_order": "antiferromagnetic"}, "notes_on_the_results": {"notes": ["The zone's boundary is listed only where a wave doubles the cell. The softest mode there has 100% of its kinetic energy on K, and moves the atoms mostly along a. K moves furthest.", "The spectrum has no gap wider than 6 cm⁻¹.", "The forces are those of its calculated antiferromagnetic order at 0 K.", "The remaining notes are on the crystal's structure and ground state.", "Against the structure on which the magnetic orders were first compared, the lowest one's relaxation strains the crystal by up to 1.4% and shifts atoms by up to 0.09 Å.", "Without a U, the gap in r²SCAN of a compound with moments on an open d shell can be several times too narrow."]}, "run_times": {"this_property": ["r²SCAN single point, 122 runs (spin-polarised): from 36 s to 77 s (both of those: 28 atoms, 56 k-points) on 16 vCPUs (AMD EPYC), summing to 2.0 h.", "PBEsol+U single point, 2 runs (28 atoms, spin-polarised): 12 s (40 k-points) and 17 s (96 k-points) on 16 vCPUs (AMD EPYC).", "PBEsol+U relaxation (28 atoms, 54 k-points, spin-polarised, 5 steps): 29 s on 16 vCPUs (AMD EPYC).", "PBEsol+U single point with band energies, 3 runs (28 atoms, 96 k-points, spin-polarised): from 24 s (bands at 15 k-points) to 49 s (bands at 99 k-points) on 16 vCPUs (AMD EPYC), summing to 1.7 min.", "PBEsol+U DFPT permittivity and Born charges with their ground state (28 atoms, 54 k-points, further k-points of its own for the field's response, spin-polarised): 2.4 min on 16 vCPUs (AMD EPYC).", "phonopy, phonon spectrum and thermal properties from given force constants (14 atoms): 15 s on 4 vCPUs (Intel Xeon).", "phonopy, phonon density of states from given force constants (14 atoms): 7 s on 4 vCPUs (Intel Xeon).", "phonopy, phonon dispersion from given force constants (14 atoms): 1 s on 4 vCPUs (Intel Xeon).", "Together these used 33 vCPU-hours."]}}